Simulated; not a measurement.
{"formula": "Bi3(TeO6)(BO3)", "space_group": "P6_3", "property": "point defect", "of": {"defect": "interstitial O"}, "method": {"name": "HSE06 supercell at one k-point, with the atoms held where r²SCAN left them after a search in PBEsol, and corrected for its size", "program": "VASP 6.6.1, with our DFT code for the band gap and the permittivities, and pydefect 0.10.1 for the correction", "known_error": "This sort of defect wasn't checked systematically, but donors' levels deeper than 0.1 eV were 0.3 eV from measured ones on average, and anion vacancies' 0.5 eV."}, "notes": ["Charges from +2 to −2 were calculated, in a supercell of 84 atoms whose images lie 10.6 Å apart. There, at one mean-value k-point, away from Γ, VASP relaxed 18 defect structures with PBEsol, and then, with r²SCAN, the best at each charge that the defect held. A relaxation stops, often at its first step in the second functional, once it is predicted to gain under 4 meV more in the first or 8 meV in the second, and that gain is counted. One that runs out of steps may have up to 50 meV left. The size correction (after Kumagai and Oba) uses a static permittivity of 18 to 44 by axis.", "Only its likeliest places were calculated, so a lower one may have been missed. Only the nearest neighbours are listed, so longer bonds may be left out.", "In such a compound of Bi, HSE06's gap may be too wide as well as too narrow, and the levels' depths err with it.", "The remaining notes are on the crystal's structure and ground state.", "With spin–orbit coupling a gap in r²SCAN is usually too narrow, so it needn't be nearer the real one than the gap without."], "caution": "Some of these results are doubtful; see the notes after them.", "structure": {"cell": {"a": 8.798, "c": 5.87}, "sites": [["Bi", "6c", 0.0491, 0.3466, 0], ["B", "2a", 0, 0, 0.1851], ["Te", "2b", "1/3", "2/3", 0.5275], ["O", "6c", 0.079, 0.1799, 0.6798], ["O", "6c", 0.1249, 0.5842, 0.7161], ["O", "6c", 0.2141, 0.7538, 0.3395]], "relaxed_in": "r²SCAN", "starting_structure": "a measured one from the Crystallography Open Database"}, "values": {"host_band_gap_eV": 4.03, "stable_charges": null, "transition_levels": [{"charges": "+2/0", "above_valence_band_eV": 0.66, "below_conduction_band_eV": 3.37}, {"charges": "0/-2", "above_valence_band_eV": 1.89, "below_conduction_band_eV": 2.14}]}, "ground_state": {"method": "r²SCAN", "program": "our DFT code", "energy_above_hull_meV_per_atom": 0, "magnetic_order": "none"}, "notes_on_the_results": {"notes": ["VASP then ran HSE06 on five of the defect's structures and on the perfect cell, with the atoms held. Those are the states that were stable in r²SCAN or might become so, and the hybrid hasn't tested any other charge. The valence-band top is the perfect cell's highest level, moved by r²SCAN's step from its k-point to the true top, and the gap of 4.0 eV is HSE06's by our DFT code. These values leave out spin–orbit coupling, which narrows the ground state's gap by 0.45 eV.", "The study in r²SCAN has these doubts. A separate search, for the crystal's doping limits, found this defect lower, with a formation energy at the valence-band top of 9.71 eV at a charge of −3. So which charges are stable isn't settled, nor is any level or energy that this undercuts. The hybrid ran only on its structures, so a level beside a charge of −3 isn't settled here either.", "As the Fermi level rises through the gap, the defect's charge seems to go from +2 to 0, then −2. (+2/0) lies 0.66 eV above the valence-band top and 3.37 eV below the conduction-band bottom. It takes more than one electron at once, but there the charge +1 lies 0.08 eV higher, so near that a negative U isn't shown. (0/−2) lies 1.89 eV above the valence-band top and 2.14 eV below the conduction-band bottom. It takes more than one electron at once (negative U), and there the charge −1 lies 0.27 eV higher.", "Counting from the valence-band top, the study from r²SCAN's energies, in the same gap, has (+2/+1) at 0.73 eV; (+1/0) at 0.73 eV; (0/−2) at 1.74 eV.", "At a charge of −2, it has 3 Bi at 2.26 Å and 6 O at 2.66 Å. At a charge of 0, it has 1 O at 1.46 Å. At a charge of +2, it has 1 O at 1.41 Å.", "At a charge of +1, HSE06 leaves a force of 1.4 eV/Å, net of any in the perfect cell, on an atom of a localised state that misses being stable by 0.08 eV, so that state might gain up to some tenths of an eV by relaxing.", "The remaining notes are on the crystal's structure and ground state.", "Without spin–orbit coupling, a wide gap in r²SCAN of an oxide of Bi is typically within about 10% of the measured edge of absorption."]}, "run_times": {"this_property": ["Our DFT code, HSE06 single point with band energies (28 atoms, 36 k-points, bands at 4 k-points): 3.6 min on 16 vCPUs (AMD EPYC).", "Our DFT code, r²SCAN single point with band energies (28 atoms, 80 k-points, bands at 4 k-points): 34 s on 4 vCPUs (AMD EPYC).", "Our DFT code, r²SCAN DFPT Γ-point phonons, permittivity and Born charges with their ground state (28 atoms, 36 k-points, further k-points of its own for the field's response): 1.8 min on 16 vCPUs (AMD EPYC).", "pydefect, finite-size charge corrections, 19 runs: 2 to 3 s each on 4 vCPUs, summing to 53 s.", "Its runs, timed or not, include those on the perfect crystal, and the semilocal search for the defect's structures."]}}